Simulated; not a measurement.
{"formula": "Ba2YMoO6", "space_group": "C2/m", "property": "dielectric response", "method": {"name": "r²SCAN+U (U = 2.7 eV on Mo) finite displacements for the vibrations and the Born charges, by forces and Berry phases, and HSE06 perturbation theory for the electronic permittivity, at 0 K, in its magnetic order", "program": "dft", "known_error": "In our tests of this method on magnetic insulators in which HSE06 gave a value, most of them with a U, the electronic permittivity was typically 5% from the measured one (12 crystals, whose mean errors reached 10%), and the static one typically 7% (15, many measured at room temperature, whose mean errors reached 21%), but no tested crystal had a moment on a 4d or 5d metal."}, "notes": ["Perturbation theory here doesn't take r²SCAN with spin, so the electronic permittivity is HSE06's, on the same structure.", "The indices and the reflectance, at normal incidence, hold well below the gap and above the vibrations, and the polarisability is by Clausius and Mossotti's relation. A single permittivity is a mean over directions, and the single index and the reflectance follow from the mean electronic permittivity. The principal indices are listed lowest first, and the birefringence is their spread.", "Tensors have x along a and y in the plane of a and b, and a Born tensor is that of the atom at its site's listed position, with a row for each direction of the field. An element's sites are numbered in the structure's order.", "The listed frequencies are harmonic, at Γ and transverse, with each degenerate set given once. Stability away from Γ wasn't calculated.", "The remaining notes are on the crystal's structure and ground state.", "The gap in r²SCAN+U may be too narrow, but a U on Mo or W can also open a gap in a crystal that is really a metal.", "r²SCAN+U can choose the wrong magnetic order, or give one to a crystal that really has none.", "A U can give moments to a compound with one d electron that really has none, as it does the metal SrVO₃, and VO₂, whose ions really pair."], "caution": "Some of these results are doubtful; see the notes after them.", "values": {"static_permittivity": 35.2, "electronic_permittivity": 4.56, "ionic_permittivity": 30.7, "refractive_index": 2.13, "principal_refractive_indices": [2.125, 2.136, 2.144], "birefringence": 0.019, "reflectance_below_the_gap": 0.131, "electronic_polarisability_Å3_per_formula_unit": 19.3, "static_permittivity_tensor": [[43.6, 0, 0.7], [0, 30.4, 0], [0.7, 0, 31.7]], "electronic_permittivity_tensor": [[4.51, 0, 0.01], [0, 4.6, 0], [0.01, 0, 4.56]], "born_charges_e": [{"site": "Ba", "mean": 2.73, "tensor": [[2.81, 0, 0.03], [0, 2.73, 0], [-0.03, 0, 2.66]]}, {"site": "Y", "mean": 4.93, "tensor": [[4.88, 0, -0.14], [0, 4.96, 0], [0.21, 0, 4.95]]}, {"site": "Mo", "mean": 6.45, "tensor": [[7.21, 0, 0.11], [0, 6.04, 0], [0.09, 0, 6.1]]}, {"site": "O1", "mean": -2.77, "tensor": [[-1.98, 0, -0.02], [0, -4.53, 0], [-0.05, 0, -1.8]]}, {"site": "O2", "mean": -2.87, "tensor": [[-4.89, 0, -0.15], [0, -1.87, 0], [-0.17, 0, -1.86]]}, {"site": "O3", "mean": -2.78, "tensor": [[-1.99, 0, 0.17], [0, -1.82, 0], [0.1, 0, -4.52]]}], "infrared_active_frequencies_cm-1": [99, 113, 119, 184, 193, 199, 200, 246, 248, 321, 327, 328, 502, 503, 555], "permittivity_that_each_adds": [7.19, 4.04, 3.65, 2.55, 2.89, 1.12, 3.79, 0.73, 0.57, 0.35, 0.76, 0.77, 0.74, 0.73, 0.8], "other_optical_frequencies_cm-1": [23, 64, 90, 100, 102, 105, 310, 320, 344, 540, 559, 798], "highest_polar_longitudinal_frequency_cm-1": 754}, "structure": {"cell": {"a": 8.292, "b": 8.491, "c": 5.916, "beta": 134.4}, "sites": [["Ba", "4g", 0, 0.2511, 0], ["Y", "2c", 0, 0, 0.5], ["Mo", "2d", 0, 0.5, 0.5], ["O", "4h", 0, 0.2623, 0.5], ["O", "4i", 0.2496, 0, 0.4581], ["O", "4i", 0.2837, 0, 0.025]], "relaxed_in": "r²SCAN+U (U = 2.7 eV on Mo)", "starting_structure": "a calculated one from the Alexandria database"}, "ground_state": {"method": "r²SCAN+U", "program": "dft", "energy_above_hull_meV_per_atom": 0, "magnetic_order": "antiferromagnetic"}, "notes_on_the_results": {"notes": ["Of the 30.7 that the ions add to the mean permittivity, 7.19 comes from the vibration at 99 cm⁻¹ (kinetic energy 48% Ba, 33% O and 13% Mo), 4.04 from that at 113 cm⁻¹ (49% Ba, 30% O and 14% Mo) and 3.79 from that at 200 cm⁻¹ (53% O and 42% Y). The polar vibrations' mean frequency, weighted by what each adds and taken over inverse squares, is 137 cm⁻¹.", "The lowest optical vibration's kinetic energy is 96% O, and the highest one's 100% O.", "The lowest vibration at Γ, at 23 cm⁻¹, is too near zero to tell whether the crystal would distort.", "Where the gap without exact exchange is narrow or closed, as it is here, HSE06's electronic permittivity can be far off.", "The structure's symmetry forbids piezoelectricity.", "For comparison, the crystal was relaxed again and calculated wholly in PBEsol, with a U of 4.38 eV on Mo. Its volume there is 2.1% smaller. Its gap on the k-mesh is then 0.90 eV. That gives a mean electronic permittivity of 5.28 and a static one of 36.1, with the lowest vibration at 27 cm⁻¹. That relaxation, and any run in PBEsol with phonons or Berry phases, count in this record's times, but not in its values."]}, "run_times": {"this_property": ["r²SCAN+U finite-difference Γ-point phonons with their ground state (20 atoms, 72 k-points, spin-polarised): 22 min on 16 vCPUs (Intel Xeon).", "r²SCAN+U single point with Berry-phase polarisation, 19 runs (20 atoms, 245 k-points, spin-polarised): 33 s to 3.3 min each on 16 vCPUs, summing to 35 min.", "HSE06 single point (20 atoms, 30 k-points, spin-polarised): 4.6 min on 16 vCPUs (AMD EPYC).", "HSE06 DFPT permittivity and Born charges with their ground state (20 atoms, 30 k-points, further k-points of its own for the field's response, spin-polarised): 7.1 min on 32 vCPUs (AMD EPYC).", "PBEsol+U single point, 4 runs (20 atoms, spin-polarised): from 20 s (24 k-points, light settings) to 39 s (32 k-points) on 4 vCPUs (Intel Xeon), summing to 2.0 min.", "PBEsol+U single point, 2 runs (20 atoms, spin-polarised): 17 s (192 k-points) and 27 s (150 k-points) on 16 vCPUs.", "PBEsol+U search for the lowest filling of the orbitals, 2 runs (20 atoms, 8 k-points, spin-polarised, light settings): 13 s to 2.5 min each on 4 vCPUs (Intel Xeon).", "PBEsol+U relaxation (20 atoms, 72 k-points, spin-polarised, 7 steps): 21 s on 16 vCPUs (AMD EPYC).", "PBEsol+U single point with band energies, 2 runs (20 atoms, 150 k-points, spin-polarised): 32 s (bands at 150 k-points) and 1.7 min (bands at 58 k-points) on 16 vCPUs.", "PBEsol+U DFPT Γ-point phonons, permittivity and Born charges with their ground state (20 atoms, 72 k-points, further k-points of its own for the field's response, spin-polarised): 9.2 min on 16 vCPUs (Intel Xeon).", "Together these used 24 vCPU-hours."]}}